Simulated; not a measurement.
{"material": "Ga0.75Sc0.25N with Y on 12.5% of the cation sites, stress-free", "wanted": "its permittivity, stiffness and piezoelectric constants", "series": ["Wurtzites with 6 Y on cation sites, in a cell of 48 formula units, stress-free: the host changes", "Ga0.75Sc0.25N with 6 X on cation sites, in a cell of 48 formula units, stress-free: the element X changes", "Ga0.75Sc0.25N with n Y on cation sites, in a cell of 48 formula units, stress-free: the number n changes"], "method": "Plane-wave PAW DFT in our DFT code, at 0 K, in a neutral periodic cell of 48 formula units, Ga30Sc12Y6N48, with a smooth cutoff centred at 570 eV (510 in HSE06). Structures were searched with the learned potential PET-MAD, and relaxed on the forces of r²SCAN+rVV10. The cations are in one fixed quasi-random arrangement. The cell's a and c are relaxed, and it keeps its hexagonal shape. Values in r²SCAN, PBEsol, LDA and HSE06 are each relaxed again in that functional, on its own lattice. Gaps are between the last filled and the first empty level on four k-points that include Γ, after a search for lower electronic states. Optical permittivities and Born charges are by perturbation theory, on k-points that our DFT code refines. The ions' harmonic response, the stiffness and the Berry phases are by finite differences on a shifted 2×2×2 k-mesh, and in HSE06 on those four points.", "definitions": "Permittivities are relative and at fixed strain, stiffnesses are at fixed field, and piezoelectric constants are the proper ones. All are those of one domain, with no part from moving walls, hopping defects or a change of phase. Axis 3 is c, from a cation to the anion that it bonds along c, and the tensors are averaged about it. d33f = e33/C33 and e31f = e31 − e33·C13/C33 are a clamped film's, kt² = e33²/(e33² + ε₀·ε33·C33), and the sound speed is the longitudinal one at open circuit. The effective polar frequency is that at which one vibration with all the Born charges' strength would give the ions' part of the permittivity. The shifts are means along axis 3, for a field or a strain along it, and linearity is tested only there. Coordinations are Hoppe's effective ones.", "known_errors": ["Mean errors of r²SCAN+rVV10 against measurements at room temperature, with marks that were set beforehand: undoped wurtzites' stiffness, 5% on 15 values (mark 10%); undoped wurtzites' piezoelectric constants, 17% on 6 values (mark 20%); undoped wurtzites' static permittivity, 8% on 5 values (mark 15%); d33 in wurtzite alloys other than AlScN, 57% on 4 values (mark 30%), which misses; their gain in d33, 37% on 6 changes with doping (mark 50%); wurtzites' optical permittivity, 12% on 11 values (mark 10%) and 37% on 5 changes with doping (mark 50%), which misses.", "For GaN alone, the sizes were off by these amounts: static permittivity +0 to +1% (2 values); stiffness −2 to +5% (5 values); optical permittivity +1% (1 value).", "Most alloys' measured values are films' or resonators', and laboratories differ by up to about half, so that error may not all be the method's. Strained films, GaN's piezoelectric constants and hosts other than AlN, GaN and ZnO weren't checked against measurements.", "Against denser k-meshes, in three alloys, the semilocal permittivities, stiffnesses and e33 moved by 0.2% at most, and the shears' e by under 2%.", "In 8 polar cells VASP, along our DFT code's patterns of shifts, differed on average by 12.6% in the ions' part of ε33, 1.2% in e33 and 0.3% in C33.", "In 12 nitride alloys, the standard deviation between two or three quasi-random arrangements was 0 to 8% in e33, 1 to 12% in d33f and 0 to 5% in ε33."], "phases": {"wurtzite": {"static_permittivity_33": {"r²SCAN+rVV10": 15.09, "r²SCAN": 15.09, "PBEsol": 16.03, "LDA": 15.69, "HSE06": 14.53}, "static_permittivity_11": {"r²SCAN+rVV10": 11.16, "r²SCAN": 11.23, "PBEsol": 11.76, "LDA": 11.47, "HSE06": 10.74}, "optical_permittivity_33": {"r²SCAN+rVV10": 6.05, "r²SCAN": 6.03, "PBEsol": 6.63, "LDA": 6.53, "HSE06": 5.62}, "optical_permittivity_11": {"r²SCAN+rVV10": 5.89, "r²SCAN": 5.86, "PBEsol": 6.4, "LDA": 6.33, "HSE06": 5.46}, "e33_C_per_m2": {"r²SCAN+rVV10": 2.24, "r²SCAN": 2.12, "PBEsol": 2.27, "LDA": 2.41, "HSE06": 2.15}, "e31_C_per_m2": {"r²SCAN+rVV10": -0.63, "r²SCAN": -0.6, "PBEsol": -0.63, "LDA": -0.67, "HSE06": -0.6}, "e15_C_per_m2": {"r²SCAN+rVV10": -0.26, "r²SCAN": -0.24, "PBEsol": -0.25, "LDA": -0.28, "HSE06": -0.24}, "d33_pm_per_V": {"r²SCAN+rVV10": 20.9, "r²SCAN": 19.4, "PBEsol": 23.3, "LDA": 24.2, "HSE06": 19.4}, "d31_pm_per_V": {"r²SCAN+rVV10": -8.0, "r²SCAN": -7.4, "PBEsol": -8.8, "LDA": -9.1, "HSE06": -7.3}, "d15_pm_per_V": {"r²SCAN+rVV10": -3.5, "r²SCAN": -3.2, "PBEsol": -3.5, "LDA": -3.7, "HSE06": -3.0}, "d33f_pm_per_V": {"r²SCAN+rVV10": 11.24, "r²SCAN": 10.63, "PBEsol": 12.23, "LDA": 12.37, "HSE06": 10.7}, "e31f_C_per_m2": {"r²SCAN+rVV10": -2.0, "r²SCAN": -1.86, "PBEsol": -2.06, "LDA": -2.23, "HSE06": -1.88}, "thickness_coupling_kt2_percent": {"r²SCAN+rVV10": 15.8, "r²SCAN": 14.4, "PBEsol": 16.4, "LDA": 17.7, "HSE06": 15.2}, "C33_GPa": {"r²SCAN+rVV10": 199, "r²SCAN": 200, "PBEsol": 186, "LDA": 195, "HSE06": 201}, "C11_GPa": {"r²SCAN+rVV10": 257, "r²SCAN": 255, "PBEsol": 246, "LDA": 260, "HSE06": 263}, "C12_GPa": {"r²SCAN+rVV10": 143, "r²SCAN": 138, "PBEsol": 137, "LDA": 148, "HSE06": 139}, "C13_GPa": {"r²SCAN+rVV10": 122, "r²SCAN": 119, "PBEsol": 117, "LDA": 126, "HSE06": 120}, "C44_GPa": {"r²SCAN+rVV10": 76, "r²SCAN": 76, "PBEsol": 71, "LDA": 74, "HSE06": 79}, "sound_speed_along_c_km_per_s": {"r²SCAN+rVV10": 6.73, "r²SCAN": 6.71, "PBEsol": 6.51, "LDA": 6.63, "HSE06": 6.75}, "gap_eV": {"r²SCAN+rVV10": 2.63, "r²SCAN": 2.65, "PBEsol": 2.21, "LDA": 2.36, "HSE06": 3.41}, "lattice_constants_A": {"r²SCAN+rVV10": [3.363, 5.183], "r²SCAN": [3.368, 5.207], "PBEsol": [3.362, 5.18], "LDA": [3.334, 5.124], "HSE06": [3.366, 5.201]}, "what_explains_them_in_r²SCAN+rVV10": {"c_over_a": 1.541, "mean_u": 0.3933, "least_and_most_buckling_of_a_column_A": [0.37, 0.65], "volume_per_cation_site_A3": 25.39, "density_g_per_cm3": 5.229, "by_element": {"Ga": {"coordination": 4.0, "bond_A": 1.965, "bader_charge_e": 1.63, "born_charge_11_33_e": [2.72, 2.81], "shift_against_N_pm_per_MV_per_cm": 0.31, "shift_against_N_pm_per_percent_of_strain": 0.84}, "Y": {"coordination": 4.1, "bond_A": 2.225, "bader_charge_e": 1.99, "born_charge_11_33_e": [3.18, 3.53], "shift_against_N_pm_per_MV_per_cm": 0.6, "shift_against_N_pm_per_percent_of_strain": 2.79}, "Sc": {"coordination": 4.0, "bond_A": 2.09, "bader_charge_e": 1.89, "born_charge_11_33_e": [3.04, 3.37], "shift_against_N_pm_per_MV_per_cm": 0.53, "shift_against_N_pm_per_percent_of_strain": 2.56}, "N": {"coordination": 3.8, "bond_A": 2.008, "bader_charge_e": -1.74, "born_charge_11_33_e": [-2.86, -3.04]}}, "largest_shear_stress_that_the_held_shape_leaves_GPa": 0.4, "effective_polar_frequency_11_33_per_cm": [514, 418], "ions'_part_of_the_permittivity_33": {"linear": 9.04, "between fields of ±1 MV/cm": 9.04}, "with_the_ions_clamped": {"e33_C_per_m2": -0.81, "C33_GPa": 339}, "ions'_part_of_e33_C_per_m2": {"linear": 3.04, "between strains of ±0.5%": 3.04}}}}, "changes": {"from": "GaN with Sc on 25% of the cation sites, stress-free", "the wurtzite phase's static permittivity along c": {"r²SCAN+rVV10": 2.59, "r²SCAN": 2.52, "PBEsol": 2.82, "LDA": 2.87, "HSE06": 2.4, "methods_agree_on_the_sign": "yes"}, "the wurtzite phase's e33, in C/m²": {"r²SCAN+rVV10": 0.72, "r²SCAN": 0.69, "PBEsol": 0.79, "LDA": 0.83, "HSE06": 0.7, "methods_agree_on_the_sign": "yes"}, "the wurtzite phase's d33 with its plane clamped, in pm/V": {"r²SCAN+rVV10": 5.6, "r²SCAN": 5.33, "PBEsol": 6.45, "LDA": 6.5, "HSE06": 5.37, "methods_agree_on_the_sign": "yes"}, "the wurtzite phase's thickness coupling kt², in %": {"r²SCAN+rVV10": 8.6, "r²SCAN": 8.0, "PBEsol": 9.6, "LDA": 10.2, "HSE06": 8.5, "methods_agree_on_the_sign": "yes"}, "the wurtzite phase's C33, in GPa": {"r²SCAN+rVV10": -70, "r²SCAN": -70, "PBEsol": -70, "LDA": -74, "HSE06": -72, "methods_agree_on_the_sign": "yes"}}, "r²SCAN+rVV10_structure_of_the_wurtzite_phase": {"cell_A": [[10.089, 0.0, 0.0], [0.0, 11.65, 0.0], [0.0, 0.0, 10.367]], "fractional_positions": {"Ga": "0.0020 0.0021 0.0028; 0.1651 0.2466 0.0136; 0.9927 0.1586 0.2491; 0.1678 0.4128 0.2499; 0.9909 0.0009 0.5028; 0.9992 0.1551 0.7566; 0.0003 0.4872 0.0095; 0.1598 0.9218 0.2565; 0.0059 0.5115 0.5028; 0.1596 0.7563 0.5121; 0.9924 0.6731 0.7627; 0.1618 0.9204 0.7490; 0.3428 0.1661 0.2593; 0.5050 0.4080 0.2608; 0.5114 0.2431 0.5060; 0.3349 0.4984 0.0162; 0.4970 0.7582 0.9996; 0.5082 0.9219 0.2551; 0.5027 0.7535 0.5035; 0.5014 0.9167 0.7493; 0.8403 0.2435 0.0027; 0.6654 0.1635 0.2533; 0.6698 0.0037 0.5055; 0.8289 0.2341 0.5029; 0.6732 0.1579 0.7526; 0.8305 0.7608 0.0057; 0.8294 0.9298 0.2522; 0.6621 0.5003 0.5071; 0.6691 0.6820 0.7599; 0.8379 0.9184 0.7568", "Y": "0.1615 0.2467 0.4818; 0.1720 0.4181 0.7583; 0.0032 0.6687 0.2313; 0.8391 0.4090 0.7237; 0.6689 0.5002 0.9833; 0.8240 0.7529 0.4987", "Sc": "0.1656 0.7539 0.9793; 0.3262 0.9987 0.0112; 0.4968 0.2496 0.9962; 0.3380 0.9878 0.4841; 0.3315 0.1554 0.7441; 0.4976 0.4163 0.7332; 0.3333 0.6816 0.2446; 0.3381 0.5111 0.4782; 0.3417 0.6730 0.7414; 0.6689 0.9991 0.9929; 0.8307 0.4040 0.2617; 0.6553 0.6674 0.2402", "N": "0.9998 0.0002 0.1912; 0.1684 0.2429 0.2104; 0.9787 0.1554 0.4338; 0.1598 0.4319 0.4400; 0.9983 0.9962 0.6922; 0.1553 0.2359 0.6957; 0.0034 0.1644 0.9485; 0.1710 0.4146 0.9741; 0.0020 0.4800 0.1964; 0.1765 0.7726 0.1769; 0.0119 0.6684 0.4456; 0.1469 0.9152 0.4448; 0.0070 0.5234 0.6897; 0.1557 0.7562 0.7095; 0.9858 0.6577 0.9610; 0.1574 0.9266 0.9362; 0.3339 0.0018 0.2191; 0.5020 0.2479 0.2004; 0.3557 0.1621 0.4491; 0.5115 0.4054 0.4540; 0.3329 0.9837 0.6879; 0.5128 0.2382 0.6961; 0.3223 0.1666 0.9482; 0.4778 0.4158 0.9338; 0.3389 0.4947 0.2124; 0.4972 0.7680 0.1866; 0.3295 0.6928 0.4514; 0.5221 0.9109 0.4425; 0.3399 0.5096 0.6746; 0.5156 0.7597 0.6910; 0.3430 0.6597 0.9492; 0.4925 0.9155 0.9375; 0.6637 0.0056 0.1939; 0.8310 0.2351 0.1919; 0.6666 0.1638 0.4429; 0.8335 0.4143 0.4715; 0.6687 0.9954 0.6989; 0.8365 0.2194 0.6875; 0.6767 0.1712 0.9401; 0.8539 0.4008 0.9426; 0.6613 0.4903 0.1986; 0.8196 0.7689 0.1989; 0.6424 0.6529 0.4389; 0.8293 0.9344 0.4393; 0.6611 0.5202 0.7062; 0.8346 0.7564 0.7129; 0.6657 0.6902 0.9504; 0.8466 0.9180 0.9448"}}, "run_times": ["one phase's search with PET-MAD, and its r²SCAN+rVV10 relaxations in our DFT code, 2 runs (96 atoms): 162 to 187 s each on 8 vCPUs (AMD EPYC).", "r²SCAN+rVV10 relaxations and responses to fields and strains, for 1 phase, in our DFT code (96 atoms): 149 s on one H200.", "the phases relaxed again in r²SCAN, in our DFT code, with steps from PET-MAD (96 atoms): 64 s on 8 vCPUs (AMD EPYC).", "r²SCAN relaxations and responses to fields and strains, for 1 phase, in our DFT code (96 atoms): 81 s on one H200.", "the phases relaxed again in PBEsol, in our DFT code, with steps from PET-MAD (96 atoms): 51 s on 8 vCPUs (AMD EPYC).", "PBEsol relaxations and responses to fields and strains, for 1 phase, in our DFT code (96 atoms): 79 s on one H200.", "the phases relaxed again in LDA, in our DFT code, with steps from PET-MAD (96 atoms): 74 s on 8 vCPUs (AMD EPYC).", "LDA relaxations and responses to fields and strains, for 1 phase, in our DFT code (96 atoms): 71 s on one H200.", "HSE06 relaxations and responses to fields and strains, for 1 phase, in our DFT code (96 atoms): 212 s on one H200."]}